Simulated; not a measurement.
{"material": "Pm-3m HoHg(110) on I4/mmm TiAl₃(112)", "family": "joints between two conductors", "design": {"substrate": "TiAl3", "film": "HoHg", "fit": 1}, "method": "One abrupt interface between two stoichiometric slabs in vacuum, at 0 K, with the film strained to the substrate. Indices are on the axes of each space group's standard setting. Each crystal was relaxed beforehand in r²SCAN+rVV10 in VASP. The learned potential PET-MAD ranked its faces and endings, and with D3 chose the arrangement, and but for magnetic metals and some other magnets set the film's thinning and inner displacements and each slab's far face, which DFT holds as they are. r²SCAN+rVV10 in our DFT code (PAW, 480 eV, dipole correction) relaxed up to 6 Å on each side of the interface, and the same atoms of each slab alone, for up to three pairs of endings. The values are those of the pair with the highest work of separation less the cost of its two cuts, which is the potential's less what the bare slabs gain in DFT.", "check_against_measurements": {"summary": "The works were compared with published values for 30 pairs. The 6 pairs of solid elements, whose values rest on estimated surface energies, were 0.27 J/m² off (root mean square), but the 24 of a metal on a carbide, nitride or boride, mostly measured as liquid drops and then raised by 28% (the median by which the solid metals' calculated surface energies exceed their liquids' measured surface tensions), were 1.3 J/m² too high on average, and their differences hardly beat predicting none (1.15 against 1.26 J/m²). The work functions of 41 faces, nearly all of elements, were 0.31 eV off, and 0.11 eV too low on average. Works between other compounds, and the distance, are unchecked. About a fifth of the library was added after this comparison: most of its magnets, ordered alloys and semimetals, every crystal of over 24 atoms, and those with Pr, Nd or a noble gas.", "properties": {"work of separation": {"bar": "missed, with an error in a change of 1.18 J/m², against a bar of 0.45 and 1.44 for predicting no change", "least_change_taken_as_resolved": "1.45 J/m²"}, "contact potential": {"bar": "missed, with an error in a change of 0.41 eV, against a bar of 0.30 and 0.82 for predicting no change", "least_change_taken_as_resolved": "0.45 eV"}}}, "known_limit": "Where our DFT code holds a lanthanide's 4f shell in the core, it uses pslibrary's PAW files with an added f projector. That projector was set by agreement with VASP, so a repeat in VASP isn't wholly independent.", "warnings": ["The 4f electrons of Ho are held in the core, as for a trivalent atom, by pslibrary's PAW files with an added f projector that was set by agreement with VASP.", "Nothing tests how far the two crystals would react in time, or whether this interface could be grown. Other faces, endings or oxygen contents can give very different values."], "substrate": {"formula": "TiAl3", "space_group": "I4/mmm", "lattice_lengths_A": [3.816, 3.816, 8.548], "face": "(112)", "cells_in_the_ending": 1, "outer_planes_before_relaxing": "TiAl₃, TiAl₃ at 2.3 Å", "on_the_relaxed_bare_face": "each element's outermost atom lies at a depth of 0.0 Å for Al and 0.2 Å for Ti", "bare_work_function_eV": 4.23}, "film": {"formula": "HoHg", "space_group": "Pm-3m", "lattice_lengths_A": [3.66, 3.66, 3.66], "face": "(110)", "cells_in_the_ending": 1, "outer_planes_before_relaxing": "HoHg, HoHg at 2.6 Å", "on_the_relaxed_bare_face": "each element's outermost atom lies at a depth of 0.0 Å for Ho and 0.1 Å for Hg", "note": "The lattice lengths are the unstrained crystal's, and the bare levels the strained film's.", "bare_work_function_eV": 3.78}, "fit": "3 cells of HoHg(110) on 2 of TiAl₃(112), with [1-10] along [11-1], in 54.5 Å² and 78 atoms; the film is strained by −1.7% and −2.4% in the plane and +1.8% along its normal", "values": {"work_of_separation_J_per_m2": 2.36, "shortest_distance_across_A": 2.69, "contact_potential_eV": -0.44}, "standard_errors": {}, "definitions": {"work_of_separation_J_per_m2": "The energy to part the interface into two relaxed slabs, with the film still strained.", "shortest_distance_across_A": "The shortest distance between an atom of the substrate and one of the film.", "contact_potential_eV": "The film's work function less the substrate's, on the bare faces that join."}, "search": ["the learned potential PET-MAD, with D3's dispersion, relaxed 32 placings, and has a work of separation of 2.61 J/m² for this one", "TiAl₃ ends, before relaxing and in one cell of its face, in TiAl₃, TiAl₃ at 2.3 Å", "HoHg ends, before relaxing and in one cell of its face, in HoHg, HoHg at 2.6 Å", "the potential has no spin, and was given Y in place of Ho"], "other_endings": [], "bonding": "shortest distance across 2.69 Å (Hg–Al, the film's atom first); contacts within 1.17 times their covalent radii and 0.7 Å of both atoms' shortest: Hg–Al 5.5 per nm² at 2.69–2.93 Å, Hg–Ti 3.7 per nm² at 2.88–2.89 Å, Ho–Al 12.8 per nm² at 2.95–3.43 Å, Ho–Ti 3.7 per nm² at 3.17–3.18 Å", "structure": {"cell_A": [[5.054, 0.0, 0.0], [0.0, 10.792, 0.0], [0.0, 0.0, 38.4]], "symbols": "Ti Al Al Al Ti Al Al Al Ti Al Al Al Ti Al Al Al Ti Al Al Al Ti Al Al Al Ti Al Al Al Ti Al Al Al Ti Al Al Al Ti Al Al Al Ti Al Al Al Ti Al Al Al Ho Hg Ho Hg Ho Hg Ho Hg Ho Hg Ho Hg Ho Hg Ho Hg Ho Hg Ho Hg Ho Hg Ho Hg Ho Hg Ho Hg Ho Hg", "substrate_atoms": 48, "positions_from_the_learned_potential_A": [[2.91, 2.7, 6.92], [2.72, 0.0, 6.81], [0.32, 1.39, 6.86], [0.32, 4.01, 6.87], [4.33, 0.0, 9.11], [4.36, 2.7, 9.17], [1.81, 4.05, 9.14], [1.81, 1.35, 9.14], [0.73, 2.7, 11.42], [0.73, 10.79, 11.42], [3.26, 1.35, 11.42], [3.26, 4.05, 11.42], [2.17, -0.0, 13.7], [2.17, 2.7, 13.7], [4.7, 4.05, 13.7], [4.7, 1.35, 13.7], [3.61, 2.7, 16.03], [3.63, 0.02, 15.95], [1.09, 1.35, 15.99], [1.09, 4.04, 16.0], [5.03, 10.77, 18.22], [0.02, 2.7, 18.31], [2.49, 4.09, 18.33], [2.49, 1.3, 18.32], [2.91, 8.1, 6.92], [2.72, 5.4, 6.81], [0.32, 6.78, 6.86], [0.32, 9.41, 6.87], [4.33, 5.4, 9.11], [4.36, 8.09, 9.17], [1.81, 9.44, 9.14], [1.81, 6.74, 9.14], [0.73, 8.09, 11.42], [0.73, 5.4, 11.42], [3.26, 6.75, 11.42], [3.26, 9.44, 11.42], [2.17, 5.4, 13.7], [2.17, 8.09, 13.7], [4.7, 9.44, 13.7], [4.7, 6.75, 13.7], [3.66, 8.09, 15.98], [3.62, 5.38, 15.95], [1.09, 6.74, 15.95], [1.09, 9.45, 15.95], [5.03, 5.42, 18.22], [0.24, 8.1, 18.31], [2.64, 9.43, 18.11], [2.63, 6.76, 18.12], [1.54, 9.89, 31.59], [4.06, 0.9, 31.53], [4.07, 9.88, 28.82], [1.55, 0.9, 28.93], [1.54, 9.88, 26.18], [4.07, 0.89, 26.18], [4.07, 9.88, 23.4], [1.53, 0.87, 23.6], [1.59, 9.92, 20.83], [4.09, 0.97, 20.77], [1.54, 2.69, 31.59], [4.06, 4.5, 31.53], [4.07, 2.68, 28.82], [1.55, 4.5, 28.93], [1.54, 2.69, 26.18], [4.07, 4.49, 26.18], [4.06, 2.69, 23.52], [1.54, 4.51, 23.6], [1.54, 2.68, 20.97], [4.09, 4.4, 20.77], [1.54, 6.29, 31.59], [4.06, 8.09, 31.53], [4.07, 6.28, 28.82], [1.55, 8.09, 28.93], [1.54, 6.28, 26.18], [4.07, 8.08, 26.18], [4.07, 6.29, 23.4], [1.53, 8.09, 23.59], [1.6, 6.23, 20.83], [4.07, 8.07, 20.72]], "relaxed_positions_A": [[2.91, 2.7, 6.92], [2.72, 0.0, 6.81], [0.32, 1.39, 6.86], [0.32, 4.01, 6.87], [4.33, 0.0, 9.11], [4.36, 2.7, 9.17], [1.81, 4.05, 9.14], [1.81, 1.35, 9.14], [0.73, 2.7, 11.42], [0.73, 10.79, 11.42], [3.26, 1.35, 11.42], [3.26, 4.05, 11.42], [2.17, 0.0, 13.7], [2.17, 2.7, 13.7], [4.7, 4.05, 13.7], [4.7, 1.35, 13.7], [3.61, 2.7, 16.05], [3.62, 0.01, 15.96], [1.09, 1.35, 16.01], [1.09, 4.04, 16.01], [5.0, 10.78, 18.25], [-0.02, 2.7, 18.38], [2.47, 4.1, 18.36], [2.48, 1.3, 18.36], [2.91, 8.1, 6.92], [2.72, 5.4, 6.81], [0.32, 6.78, 6.86], [0.32, 9.41, 6.87], [4.33, 5.4, 9.11], [4.36, 8.09, 9.17], [1.81, 9.44, 9.14], [1.81, 6.74, 9.14], [0.73, 8.09, 11.42], [0.73, 5.4, 11.42], [3.26, 6.75, 11.42], [3.26, 9.44, 11.42], [2.17, 5.4, 13.7], [2.17, 8.09, 13.7], [4.7, 9.44, 13.7], [4.7, 6.75, 13.7], [3.64, 8.09, 16.0], [3.62, 5.38, 15.97], [1.08, 6.74, 15.95], [1.08, 9.45, 15.95], [5.0, 5.4, 18.25], [0.22, 8.09, 18.31], [2.61, 9.44, 18.14], [2.61, 6.75, 18.14], [1.51, 9.89, 31.49], [4.03, 0.9, 31.44], [4.04, 9.88, 28.73], [1.52, 0.9, 28.84], [1.51, 9.88, 26.09], [4.04, 0.89, 26.09], [4.04, 9.88, 23.4], [1.51, 0.86, 23.56], [1.56, 9.91, 20.85], [4.06, 0.95, 20.8], [1.51, 2.69, 31.49], [4.03, 4.5, 31.44], [4.04, 2.68, 28.73], [1.52, 4.5, 28.84], [1.51, 2.69, 26.09], [4.04, 4.49, 26.09], [4.04, 2.69, 23.49], [1.51, 4.52, 23.56], [1.52, 2.69, 21.0], [4.06, 4.42, 20.8], [1.51, 6.29, 31.49], [4.03, 8.09, 31.44], [4.04, 6.28, 28.73], [1.52, 8.09, 28.84], [1.51, 6.29, 26.09], [4.04, 8.08, 26.09], [4.04, 6.3, 23.4], [1.51, 8.09, 23.56], [1.56, 6.25, 20.85], [4.02, 8.08, 20.7]], "largest_force_eV_per_A": 0.015}, "run_times": ["structure search with the learned potential PET-MAD and D3 (78 atoms): 73 s on 16 vCPUs (Intel Xeon).", "r²SCAN+rVV10 relaxation of a slab in our DFT code, 3 runs (30 to 78 atoms): 25 to 124 s each on 16 vCPUs (AMD EPYC).", "r²SCAN+rVV10 single point of a slab in our DFT code, 3 runs (30 to 78 atoms): 38 to 521 s each on 16 vCPUs (Intel Xeon)."]}